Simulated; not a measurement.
{"formula": "AcPd3Au2", "space_group": "P6/mmm", "property": "orbital make-up of the electronic states", "method": {"name": "r²SCAN, with Löwdin's projections of the states", "program": "our DFT code", "known_error": "In our tests on 61 crystals, our DFT code and VASP agreed within 0.05 eV on a centre and 1 point on a share nine times in ten, but another choice of orbitals often changes a share by 10 to 60% of itself, and typically moves a centre by 0.1 eV, or by 0.3 for an early metal's d and 0.7 for a metal's p."}, "notes": ["Our DFT code projects the states on free atoms' orbitals, made orthogonal by Löwdin's method, and our own script averages over energy, so counts and shares are approximate.", "A shell's centre is the mean energy of the middle 80% of its filled states, over all its element's atoms, and its marks are the means around their 10% and 90% points. Its count includes its share of the bonds, so a formally empty shell has one too.", "Energies are from the Fermi level, and states are counted down to −12 eV, or −17 for Ac 6d. A shell may have gaps between its marks, so its centre is a mean and needn't be a level. Weight in a distant band can pull a mark far out, and the centre too.", "Densities of states are of both spins, and are converged to about 5%, except beside narrow peaks and in dips. Those at the Fermi level are averaged over about 0.1 eV, so beside a steep edge they take in its tail.", "The rest of the states lies in shells that aren't named, such as most elements' outer s, or in no orbital, as between the atoms. Most metals' empty p shells aren't projected on, so their neighbours' counts and shares take in part of that weight.", "The d shell of Ac is wide enough to take in part of the neighbours' states, so its weight in the filled states and at the Fermi level can be too high.", "The f shell of Ac is empty in the free atom, so its count is mixed in from other states, and its weight in the filled states and at the Fermi level depends much on the projection.", "These states are calculated without spin–orbit coupling, which would split Au 5d."], "structure": {"cell": {"a": 5.598, "c": 4.439}, "sites": [["Ac", "1a", 0, 0, 0], ["Pd", "3g", 0.5, 0, 0.5], ["Au", "2c", "1/3", "2/3", 0]], "relaxed_in": "r²SCAN", "starting_structure": "a calculated one from the Alexandria database"}, "values": {"filled_shells": {"Ac 6d": {"electrons_per_atom": 2.0, "centre_eV": -3.38, "lower_mark_eV": -6.0, "upper_mark_eV": -1.0}, "Ac 5f": {"electrons_per_atom": 0.5, "centre_eV": -2.99, "lower_mark_eV": -5.6, "upper_mark_eV": -0.8}, "Pd 4d": {"electrons_per_atom": 9.4, "centre_eV": -2.43, "lower_mark_eV": -4.7, "upper_mark_eV": -1.0}, "Au 5d": {"electrons_per_atom": 9.6, "centre_eV": -4.65, "lower_mark_eV": -5.7, "upper_mark_eV": -2.3}}, "states_at_the_fermi_level_per_eV_per_atom": 0.36, "mean_states_per_eV_per_atom_in_ranges_from_the_fermi_level": {"−1.5 to 0 eV": 0.88, "−0.3 to 0 eV": 0.36, "0 to 0.3 eV": 0.34, "0 to 1.5 eV": 0.35}, "shares_at_the_fermi_level_percent": {"Pd 4d": 36, "Ac 6d": 20, "Au 5d": 6, "Ac 5f": 3, "the rest": 35}, "states_at_the_fermi_level_per_eV_per_atom_of_its_element": {"Ac 6d": 0.43, "Ac 5f": 0.055, "Pd 4d": 0.26, "Au 5d": 0.063}}, "ground_state": {"method": "r²SCAN", "program": "our DFT code", "energy_above_hull_meV_per_atom": 0, "magnetic_order": "none"}, "notes_on_the_results": {"notes": ["Within 1.5 eV of the Fermi level the density of states, per eV and atom and averaged over about 0.1 eV, is highest (1.87) at the lower end of that range. Within 1.5 eV of the Fermi level it is lowest (0.25) at +0.70 eV."]}, "run_times": {"this_property": ["Our DFT code, r²SCAN single point with density of states (6 atoms, 8×8×8 k-mesh, 2,940-point k-mesh for the density of states): 46 s on 4 vCPUs (Intel Xeon)."]}}